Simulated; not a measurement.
{"material": "P4/mmm TaRu(101) on Pm-3m AuZn(110)", "family": "joints between two conductors", "design": {"substrate": "AuZn", "film": "TaRu", "fit": 1}, "method": "One abrupt interface between two stoichiometric slabs in vacuum, at 0 K, with the film strained to the substrate. Indices are on the axes of each space group's standard setting. Each crystal was relaxed beforehand in r²SCAN+rVV10 in VASP. The learned potential PET-MAD ranked its faces and endings, and with D3 chose the arrangement, and but for magnetic metals and some other magnets set the film's thinning and inner displacements and each slab's far face, which DFT holds as they are. r²SCAN+rVV10 in our DFT code (PAW, 480 eV, dipole correction) relaxed up to 6 Å on each side of the interface, and the same atoms of each slab alone, for up to three pairs of endings. The values are those of the pair with the highest work of separation less the cost of its two cuts, which is the potential's less what the bare slabs gain in DFT.", "check_against_measurements": {"summary": "The works were compared with published values for 30 pairs. The 6 pairs of solid elements, whose values rest on estimated surface energies, were 0.27 J/m² off (root mean square), but the 24 of a metal on a carbide, nitride or boride, mostly measured as liquid drops and then raised by 28% (the median by which the solid metals' calculated surface energies exceed their liquids' measured surface tensions), were 1.3 J/m² too high on average, and their differences hardly beat predicting none (1.15 against 1.26 J/m²). The work functions of 41 faces, nearly all of elements, were 0.31 eV off, and 0.11 eV too low on average. Works between other compounds, and the distance, are unchecked. About a fifth of the library was added after this comparison: most of its magnets, ordered alloys and semimetals, every crystal of over 24 atoms, and those with Pr, Nd or a noble gas.", "properties": {"work of separation": {"bar": "missed, with an error in a change of 1.18 J/m², against a bar of 0.45 and 1.44 for predicting no change", "least_change_taken_as_resolved": "1.45 J/m²"}, "contact potential": {"bar": "missed, with an error in a change of 0.41 eV, against a bar of 0.30 and 0.82 for predicting no change", "least_change_taken_as_resolved": "0.45 eV"}}}, "warnings": ["Nothing tests how far the two crystals would react in time, or whether this interface could be grown. Other faces, endings or oxygen contents can give very different values."], "caution": "Some of these results are doubtful; see the notes after them.", "substrate": {"formula": "AuZn", "space_group": "Pm-3m", "lattice_lengths_A": [3.14, 3.14, 3.14], "face": "(110)", "cells_in_the_ending": 1, "outer_planes_before_relaxing": "AuZn, AuZn at 2.2 Å", "on_the_relaxed_bare_face": "each element's outermost atom lies at a depth of 0.0 Å for Zn and 0.1 Å for Au", "bare_work_function_eV": 4.97}, "film": {"formula": "TaRu", "space_group": "P4/mmm", "lattice_lengths_A": [3.042, 3.042, 3.378], "face": "(101)", "cells_in_the_ending": 1, "outer_planes_before_relaxing": "TaRu, TaRu at 2.3 Å", "on_the_relaxed_bare_face": "each element's outermost atom lies at a depth of 0.0 Å for Ta and 0.3 Å for Ru", "note": "The lattice lengths are the unstrained crystal's, and the bare levels the strained film's.", "bare_work_function_eV": 4.61}, "fit": "1 cell of TaRu(101) on 1 of AuZn(110), with [010] along [001], in 13.9 Å² and 24 atoms; the film is strained by +3.2% and −2.3% in the plane and −0.6% along its normal", "values": {"work_of_separation_J_per_m2": 3.52, "shortest_distance_across_A": 2.76, "contact_potential_eV": -0.36}, "standard_errors": {}, "definitions": {"work_of_separation_J_per_m2": "The energy to part the interface into two relaxed slabs, with the film still strained.", "shortest_distance_across_A": "The shortest distance between an atom of the substrate and one of the film.", "contact_potential_eV": "The film's work function less the substrate's, on the bare faces that join."}, "search": ["the learned potential PET-MAD, with D3's dispersion, relaxed 32 placings, and has a work of separation of 3.86 J/m² for this one", "AuZn ends, before relaxing and in one cell of its face, in AuZn, AuZn at 2.2 Å", "TaRu ends, before relaxing and in one cell of its face, in TaRu, TaRu at 2.3 Å"], "other_endings": [], "bonding": "shortest distance across 2.76 Å (Ru–Zn, the film's atom first); contacts within 1.17 times their covalent radii and 0.7 Å of both atoms' shortest: Ru–Zn 14.3 per nm² at 2.76 Å, Ta–Zn 14.3 per nm² at 2.80–3.38 Å, Ta–Au 14.3 per nm² at 2.86 Å, Ru–Au 7.2 per nm² at 2.99 Å", "structure": {"cell_A": [[3.14, 0.0, 0.0], [0.0, 4.44, 0.0], [0.0, 0.0, 38.4]], "symbols": "Au Zn Au Zn Au Zn Au Zn Au Zn Au Zn Ta Ru Ta Ru Ta Ru Ta Ru Ta Ru Ta Ru", "substrate_atoms": 12, "positions_from_the_learned_potential_A": [[3.14, 2.22, 7.01], [1.57, 4.44, 6.92], [3.14, 4.44, 9.22], [1.57, 2.22, 9.19], [0.0, 2.22, 11.41], [1.57, 0.0, 11.41], [0.0, 4.43, 13.56], [1.57, 2.2, 13.65], [0.01, 1.87, 15.89], [1.58, 4.09, 15.72], [0.01, 4.08, 17.92], [1.58, 1.94, 18.17], [1.59, 2.33, 31.48], [0.01, 0.1, 31.27], [1.58, 0.11, 29.24], [0.01, 2.33, 29.21], [1.58, 2.37, 26.97], [0.01, 0.15, 26.97], [1.58, 0.18, 24.75], [0.01, 2.4, 24.75], [1.58, 2.39, 22.51], [0.01, 0.18, 22.53], [1.58, 0.13, 20.23], [0.01, 2.37, 20.4]], "relaxed_positions_A": [[3.14, 2.22, 7.01], [1.57, 4.44, 6.92], [3.14, 4.44, 9.22], [1.57, 2.22, 9.19], [0.0, 2.22, 11.41], [1.57, 0.0, 11.41], [0.0, 4.51, 13.58], [1.57, 2.28, 13.65], [0.0, 1.95, 15.91], [1.57, 4.16, 15.77], [0.0, 4.21, 17.98], [1.57, 2.06, 18.19], [1.58, 1.9, 31.63], [0.01, -0.33, 31.42], [1.57, -0.32, 29.38], [-0.0, 1.89, 29.36], [1.57, 1.94, 27.12], [0.0, -0.28, 27.12], [1.57, 0.23, 24.92], [0.0, 2.49, 24.69], [1.57, 2.52, 22.59], [0.0, 0.32, 22.55], [1.57, 0.25, 20.32], [0.0, 2.48, 20.42]], "largest_force_eV_per_A": 0.06}, "notes_on_the_results": {"warnings": ["In the joined cell, through much of the slab of AuZn, some distances between neighbours have changed by about 0.3 Å beyond any strain, so it may no longer have the structure that is named."]}, "run_times": ["structure search with the learned potential PET-MAD and D3 (24 atoms): 78 s on 16 vCPUs (AMD EPYC).", "r²SCAN+rVV10 relaxation of a slab in our DFT code, 3 runs (12 to 24 atoms): 17 to 256 s each on 16 vCPUs (AMD EPYC, Intel Xeon).", "r²SCAN+rVV10 single point of a slab in our DFT code, 3 runs (12 to 24 atoms): 11 to 67 s each on 16 vCPUs (AMD EPYC, Intel Xeon)."]}